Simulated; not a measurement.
{"formula": "CuSeO3", "space_group": "C2/m", "property": "magnetic ordering temperature, exchange couplings and magnons", "method": {"name": "r²SCAN+U+rVV10 (U = 3 eV on Cu) fit to collinear orders' energies, with a classical Monte Carlo", "program": "The DFT code and UppASD 6.0.2", "known_error": "Our tests had too few crystals with such spins to give its error."}, "notes": ["The couplings are from the energies of collinear orders, with the relaxed crystal held. 19 runs were made, in cells of up to 20 atoms. The k-meshes have 36 to 63 points.", "Without a U, this fit gave KCuF₃ five times its measured temperature, so with spins on Cu its temperatures may be far too high.", "The Curie–Weiss temperature is much rougher than an ordering temperature, and can have the wrong sign where couplings compete.", "A coupling's neighbours are the number of such pairs that an atom of its first site has, on average.", "With the same couplings, quantum spins S would have mean-field and Curie–Weiss temperatures (S + 1)/S times as large as these classical ones.", "With a U the couplings and magnons may still be too strong. Classical spins order too low, which can hide that in the temperature.", "The remaining notes are on the crystal's structure and ground state.", "In our tests on ten oxides and oxychlorides of divalent Cu, the gap in r²SCAN with a U missed measured ones by 0.4 eV on average, and was from 1.0 too narrow to 0.4 too wide.", "r²SCAN+U+rVV10 can choose the wrong magnetic order, or give one to a crystal that really has none."], "caution": "Some of these results are doubtful; see the notes after them.", "structure": {"cell": {"a": 5.215, "b": 8.205, "c": 6.51, "beta": 106.08}, "sites": [["Cu", "4g", 0, 0.1796, 0], ["Se", "4i", 0.3309, 0, 0.6905], ["O", "4i", 0.0913, 0, 0.8314], ["O", "8j", 0.029, 0.3381, 0.7884]], "relaxed_in": "r²SCAN+U+rVV10 (U = 3 eV on Cu)", "starting_structure": "a calculated one from the Alexandria database"}, "values": {"neel_temperature_K": 23, "mean_field_temperature_K": 63, "curie_weiss_temperature_K": -55, "model_keeps_the_order": true, "magnon_bandwidth_meV": 43, "fastest_magnon_speed_km_per_s": 12, "mean_spins_with_what_they_induce_μB": {"Cu": 1.0}, "chief_couplings": [{"pair": "Cu–Cu", "distance_Å": 2.85, "neighbours": 2, "spins": "opposed", "J_meV": -5.59}, {"pair": "Cu–Cu", "distance_Å": 2.95, "neighbours": 1, "spins": "parallel", "J_meV": -2.05}, {"pair": "Cu–Cu", "distance_Å": 4.86, "neighbours": 4, "spins": "opposed", "J_meV": -1.03}, {"pair": "Cu–Cu", "distance_Å": 5.26, "neighbours": 1, "spins": "parallel", "J_meV": 3.08}]}, "measured": ["Measured on CuSeO3 (P21/c): Néel temperature 8 K (by magnetic susceptibility, on a single crystal)."], "ground_state": {"method": "r²SCAN+U+rVV10", "program": "dft", "energy_above_hull_meV_per_atom": 39, "magnetic_order": "antiferromagnetic"}, "notes_on_the_results": {"notes": ["They are fitted to E = −Σ J e·e over pairs of unit vectors, so a positive J favours parallel spins. There are 7 couplings, out to 6.5 Å, which take in those of longer bonds. Of the couplings, 3 are too small to tell from none, and taken as none. The fit has no separate term for one bond within that reach, at 5.99 Å, so its coupling is either missing or taken in by others. The fit misses the energies by 0.17 meV per spin, where those energies span 16 meV per spin. So large a misfit could hide weak couplings that matter, so the results are rough.", "All of one atom's couplings add up to: Cu +16.3 meV. In such a sum each counts as positive where it favours this order. In the model, parallel spins lie 15 meV per spin above this order, with the structure held.", "In the model this order is stable against every small turn, so no spiral, canting or other order lies lower.", "In one direction its order has next to no stiffness, since its layers or chains are hardly coupled or since couplings cancel, and a lone layer or chain of such spins never quite orders. So the Monte Carlo's figure is only an estimate: the temperature at which the order spreads across the finite sample that was simulated, or across one of its layers. Whether and where the real crystal orders would depend on its anisotropy and on quantum fluctuations, which are left out.", "The magnons are from linear spin-wave theory without anisotropy. The long waves' speed in the slowest direction couldn't be settled.", "The remaining notes are on the crystal's structure and ground state.", "The crystal lies 39 meV per atom above another structure of this formula, one from the Materials Project in space group Pbca."]}, "run_times": {"this_property": ["r²SCAN+U+rVV10 single point, 17 runs (20 atoms, spin-polarised): from 6 s (40 k-points) to 26 s (45 k-points) on 16 vCPUs, summing to 4.2 min.", "r²SCAN+U+rVV10 single point, 2 runs (10 atoms, 63 k-points, spin-polarised): 23 to 24 s each on 4 vCPUs (Intel Xeon).", "UppASD, classical Heisenberg Monte Carlo temperature scan with the model's ground state and spin waves (4 spins and 16 couplings per cell, supercells of some thousands of spins): 27 s on 16 vCPUs (AMD EPYC).", "Together these used 78 vCPU-minutes."]}}